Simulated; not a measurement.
{"formula": "ScSbTe3", "space_group": "Pnma", "property": "Seebeck coefficient against doping and temperature", "of": {"carriers": "electrons"}, "method": {"name": "Boltzmann equation at a constant relaxation time, on HSE06's bands with spin–orbit coupling, as our own script fitted them to its levels and r²SCAN's", "program": "The DFT code and BoltzTraP2 26.3.1", "known_error": "In our tests on 16 doped crystals with gaps under 1 eV in r²SCAN, it missed 66 measured coefficients by 20 μV/K in the median, and nine in ten by under 70. Our checks add no k-points between the lines that a note describes, so a value can occasionally be off by several times what they show, above all where many bands cross near an edge, as in a supercell."}, "notes": ["Each mass is that of one parabolic band with as many electrons and the same conductivity or Seebeck coefficient. Those are of the electrons alone, and count the undoped crystal's own among them.", "While one sign of carrier conducts, the coefficient depends on how the relaxation time changes with energy, and not on its length. The second set of values has scattering in proportion to the density of states, which in doped crystals missed measurements by more, nearly always falling short, and sometimes had the wrong sign.", "The highest power factor is sought among the dopings of 10¹⁷ to 10²¹ per cm³ that give the coefficient the carriers' own sign, and leave the Fermi level within 0.5 eV of the gap.", "Doping only moves the Fermi level in the static crystal's bands, which is crude at 10²¹ per cm³. Phonon drag and polarons are left out, and whether the crystal can be so doped or so heated isn't calculated.", "The remaining notes are on the crystal's structure and ground state.", "Without spin–orbit coupling, a narrow gap in r²SCAN+rVV10 of a compound of Sb, Te, Hg or Tl can be too wide as well as too narrow.", "With spin–orbit coupling a gap in r²SCAN+rVV10 is usually too narrow, so it needn't be nearer the real one than the gap without."], "caution": "Some of these results are doubtful; see the notes after them.", "values": {"net_doping_per_cm3": [1e+18, 1e+19, 1e+20, 1e+21], "seebeck_coefficient_microvolt_per_K": {"300 K": [-508, -312, -128, -6], "600 K": [-579, -381, -186, -29], "900 K": [-493, -420, -225, -59]}, "seebeck_coefficient_with_scattering_by_density_of_states_microvolt_per_K": {"300 K": [-470, -274, -98, 11], "600 K": [-544, -346, -154, 11], "900 K": [-483, -384, -189, -5]}, "seebeck_coefficient_by_axis_microvolt_per_K": {"a": {"300 K": [-507, -308, -111, -52], "600 K": [-560, -362, -164, -106], "900 K": [-408, -413, -224, -134]}, "b": {"300 K": [-514, -318, -135, -3], "600 K": [-588, -390, -196, -18], "900 K": [-508, -425, -229, -43]}, "c": {"300 K": [-486, -289, -104, -13], "600 K": [-544, -346, -148, null], "900 K": [-462, -392, -200, -135]}}, "conductivity_over_relaxation_time_1e18_per_ohm_m_s": {"300 K": [0.048, 0.48, 4.6, 22], "600 K": [0.042, 0.42, 4.0, 21], "900 K": [0.044, 0.35, 3.3, 19]}, "conductivity_over_relaxation_time_by_axis_1e18_per_ohm_m_s": {"a": {"300 K": [0.014, 0.14, 1.4, 3.5], "600 K": [0.011, 0.11, 1.0, 4.6], "900 K": [0.012, 0.088, 0.8, 5.1]}, "b": {"300 K": [0.1, 1.0, 10, 61], "600 K": [0.097, 0.96, 9.4, 55], "900 K": [0.1, 0.83, 8.0, 47]}, "c": {"300 K": [0.027, 0.26, 2.2, 2.3], "600 K": [0.019, 0.19, 1.6, 4.1], "900 K": [0.017, 0.13, 1.2, 5.4]}}, "undoped_seebeck_coefficient_microvolt_per_K": {"600 K": -178, "900 K": -113}, "undoped_seebeck_coefficient_with_scattering_by_density_of_states_microvolt_per_K": {"600 K": -229, "900 K": -179}, "undoped_seebeck_coefficient_by_axis_microvolt_per_K": {"a": {"600 K": 197, "900 K": 84}, "b": {"600 K": -261, "900 K": -148}, "c": {"600 K": -125, "900 K": -86}}, "undoped_conductivity_over_relaxation_time_1e18_per_ohm_m_s": {"600 K": 0.00069, "900 K": 0.024}, "undoped_conductivity_over_relaxation_time_by_axis_1e18_per_ohm_m_s": {"a": {"600 K": 0.00028, "900 K": 0.0083}, "b": {"600 K": 0.0015, "900 K": 0.055}, "c": {"600 K": 0.00032, "900 K": 0.0096}}, "undoped_carriers_of_each_sign_per_cm3": {"600 K": 9700000000000000.0, "900 K": 4.1e+17}, "fermi_level_above_the_conduction_band_bottom_eV": {"300 K": [-0.09, -0.03, 0.05, 0.3], "600 K": [-0.23, -0.11, 0.02, 0.29], "900 K": [-0.39, -0.22, -0.03, 0.26]}, "conductivity_mass_in_electron_masses": {"300 K": [0.59, 0.59, 0.61, 1.3], "600 K": [0.67, 0.67, 0.7, 1.3], "900 K": [0.8, 0.8, 0.85, 1.5]}, "seebeck_mass_in_electron_masses": {"300 K": [1.1, 1.1, 1.1, null], "600 K": [0.97, 0.97, 0.92, 0.49], "900 K": [0.89, 0.88, 0.85, 0.67]}, "highest_power_factor_over_relaxation_time_1e10_W_per_m_K2_s": {"300 K": 7.7, "600 K": 14, "900 K": 18}, "doping_at_that_power_factor_per_cm3": {"300 K": 7e+19, "600 K": 1e+20, "900 K": 2e+20}, "seebeck_coefficient_at_that_power_factor_microvolt_per_K": {"300 K": -156, "600 K": -174, "900 K": -181}, "gap_of_these_bands_eV": 0.95}, "structure": {"cell": {"a": 10.54, "b": 4.187, "c": 14.708}, "sites": [["Sc", "4c", 0.1518, 0.25, 0.0357], ["Sb", "4c", 0.047, 0.25, 0.6447], ["Te", "4c", 0.1666, 0.25, 0.4688], ["Te", "4c", 0.2885, 0.25, 0.2102], ["Te", "4c", 0.4944, 0.25, 0.6212]], "relaxed_in": "r²SCAN+rVV10", "starting_structure": "a calculated one from the Alexandria database"}, "ground_state": {"method": "r²SCAN+rVV10", "program": "dft", "energy_above_hull_meV_per_atom": 21, "magnetic_order": "none"}, "notes_on_the_results": {"notes": ["The bands are r²SCAN's, corrected by a fit to HSE06's own levels at 34 k-points. Near the edges the fit misses a point that is left out of it by about 4 meV, on average.", "The bands have a gap of 0.95 eV, against a gap of 0.71 eV in r²SCAN with spin–orbit coupling. HSE06 was made self-consistent on a thin k-mesh, which can widen a narrow gap by about 0.05 eV.", "The sums count the calculated bands' states within 1.2 eV of the band edges, with BoltzTraP2's limit on the Fermi function's argument (fd._FD_XMAX) set to 60. For the second set, our script finds the mean squared velocity at each energy in bins of 0.005 meV, on up to eight randomly shifted k-meshes.", "BoltzTraP2 interpolated the bands from 368 k-points that symmetry leaves distinct, and misses further points near the edges by about 1 meV. The crystal's lattice planes lie up to 14.7 Å apart, so each k-point near a band edge was put on a line of 16 across the zone, at right angles to those planes. As a check, the sums were repeated with lines of half as many, and with a Fourier series that is smoother from one line to the next, each time with other random shifts. That changes the given tables of Seebeck coefficients and conductivities by 5% or less, with a coefficient's size taken as at least 86 μV/K and at most 500. Any that it changes by over 5%, or doesn't give, is null, as is an axis's coefficient wherever its conductivity is. So is any mass or power factor that rests on one, or itself changes by over 10%, or whose best doping isn't settled. A Seebeck mass is also null where the coefficient is under 10 μV/K in size.", "The undoped crystal's own electrons and holes change the coefficient by 10 μV/K or more up to 10¹⁸ per cm³ at 900 K, and the second set's often at heavier doping and lower temperature too. Those values hang on the gap, and on giving electrons and holes the same relaxation time.", "The undoped values hang on the gap, and the coefficient above all on the assumption that electrons and holes have the same relaxation time. At 600 K they hold only for a perfect crystal, since a real one's defects can outnumber so few carriers. At 300 K so few carriers cross the gap that they aren't given.", "The values without an axis are for grains of all orientations side by side. It can conduct under 5% as well along c as it does at best, so the coefficient there is of little use, and a few carriers of the other sign can set it.", "The remaining notes are on the crystal's structure and ground state.", "The ground state's band edges weren't searched for again with spin–orbit coupling, so its gap with that may be too wide."]}, "run_times": {"this_property": ["r²SCAN single point, 2 runs (20 atoms): 11 s (16 k-points) and 35 s (60 k-points) on 4 vCPUs.", "r²SCAN single point with band energies, 2 runs (20 atoms, 48 k-points): 9 s (bands at 12 k-points) and 27 s (bands at 75 k-points) on 16 vCPUs (AMD EPYC).", "r²SCAN+SOC single point with band energies, 7 runs (20 atoms, 36 k-points): from 32 s (bands at 4 k-points) to 85 s (bands at 36 k-points) on 16 vCPUs (AMD EPYC), summing to 7.0 min.", "Gaussian-process model of a hybrid's correction to the bands, 3 runs: 1 to 2 s each on 4 vCPUs, summing to 5 s.", "HSE06+SOC single point with band energies, 5 runs (20 atoms, 6 k-points, bands at 6 k-points, light settings): 1.9 to 2.8 min each on 32 vCPUs (AMD EPYC), summing to 12 min.", "r²SCAN+SOC single point with band energies, 5 runs (20 atoms, 36 k-points, bands at 51 k-points): 95 s to 3.6 min each on 16 vCPUs (Intel Xeon), summing to 12 min.", "BoltzTraP2, band interpolation and Boltzmann transport, 3 runs (20 atoms, 22 bands): from 12 s (368 irreducible k-points) to 15 s (206 irreducible k-points) on 4 vCPUs (AMD EPYC), summing to 39 s.", "Together these used 12 vCPU-hours."]}}